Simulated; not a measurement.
{"formula": "Ag2SiAs2", "space_group": "I-42d", "property": "relaxed structure and formation energy", "method": {"name": "r²SCAN", "program": "dft", "known_error": "On compounds other than oxides and halides in our tests, it missed measured formation enthalpies by 0.06 eV per atom and volumes by 1.6% on average. Its competing phases and elements may have used any of our builds. Put on one zero, their energies agreed within 0.13 meV per atom in nine of ten, but about one magnetic run in fifty ended in another state."}, "notes": ["A learned potential took the relaxation's first steps, and DFT finished it. No distortion of lower symmetry was looked for, except any that an order of spins or orbitals brings, so the crystal may be unstable against one.", "The hull is built from a list of measured and predicted phases of these elements, in the same method. Most of those were relaxed by a learned potential and then loosely by DFT, which in a few left the potential's cell as it was.", "In our tests the cohesive energies of 22 transition metals missed by 0.4 eV per atom on average, and a compound carries its elements' errors in proportion.", "The formation energy is relative to fcc Ag, diamond Si and black As (not its usual form).", "Our list of phases has no other structure of this formula, so none was compared."], "caution": "Some of these results are doubtful; see the notes after them.", "values": {"formation_energy_eV_per_atom": -0.012, "energy_above_hull_meV_per_atom": 56, "cohesive_energy_eV_per_atom": 3.24, "band_gap_eV": 0.35, "gap_is_direct": false, "least_direct_gap_eV": 0.37, "density_g_per_cm3": 6.35, "volume_Å3_per_atom": 20.6, "magnetic_order": "none", "dimensions_of_bonding": 3, "is_polar": false, "nearest_neighbours_Å": {"Si–As": 2.35, "Ag–As": 2.6}, "neighbours": {"Ag": "3 As (1 at 2.60 and 2 at 2.63 Å) and 4 Ag at 3.32 Å [AgAs₃ trigonal plane]", "Si": "4 As at 2.35 Å [SiAs₄ tetrahedron, angles 103 to 124°]", "As": "2 Si at 2.35 Å (119° apart) and 3 Ag (1 at 2.60 and 2 at 2.63 Å)"}, "shortest_distances_of_other_pairs_Å": {"Ag–Si": 3.64}, "lowest_mixture_of_other_formulas": [{"formula": "SiAs2", "space_group": "Pbam", "share_of_atoms": 0.6, "formation_energy_eV_per_atom": -0.113, "structure_is_from": "the Materials Project"}, {"formula": "Ag", "share_of_atoms": 0.4}], "energy_above_that_mixture_meV_per_atom": 56}, "structure": {"cell": {"a": 6.812, "c": 8.878}, "sites": [["Ag", "8d", 0.4434, 0.25, 0.125], ["Si", "4a", 0, 0, 0], ["As", "8d", 0.8255, 0.25, 0.125]], "relaxed_in": "r²SCAN", "before_relaxation": {"source": "a guess, made by putting other elements into another crystal's structure, and relaxing or resizing it with learned potentials", "space_group": "I-42d", "cell": {"a": 6.821, "c": 8.908}, "sites": [["Ag", "8d", 0.4439, 0.25, 0.125], ["Si", "4a", 0, 0, 0], ["As", "8d", 0.827, 0.25, 0.125]]}}, "notes_on_the_results": {"notes": ["With a gap as narrow as this crystal's, r²SCAN can put the wrong valley lowest, as it does in Ge.", "Through its 3 As, Ag shares corners with 6 Ag (Ag–As–Ag 79 to 157°) and 6 Si. Through its 4 As, Si shares corners with 12 Ag and 4 Si (Si–As–Si 119°).", "The relaxed crystal is itself among the listed phases, one built by analogy with a form of Ag₂SiP₂.", "No moments survive from a start with parallel spins.", "The band gap is indirect, from Γ to a point near k = (0, 0, 0.13). At their nearest, the two edges' k-points lie 0.09 Å⁻¹ apart. The least direct gap lies at Γ. Here k is in the reciprocal axes of the conventional cell.", "In r²SCAN, a gap as narrow as this crystal's is often half the real one, or less."]}, "run_times": {"relaxation_and_ground_state": ["The learned potential PET-MAD, first guess at the structure, which DFT may not use (10 atoms): 12 s on 4 vCPUs (AMD EPYC).", "r²SCAN single point, 5 runs (10 atoms): from 8 s (75 k-points, light settings) to 19 s (192 k-points) on 4 vCPUs (AMD EPYC), summing to 69 s.", "r²SCAN relaxation (10 atoms, 5×5×5 k-mesh, 5 steps): 14 s on 4 vCPUs (AMD EPYC).", "r²SCAN single point with band energies, 5 runs (10 atoms, 5×5×5 k-mesh): from 12 s (bands at 3 k-points) to 28 s (bands at 59 k-points) on 4 vCPUs (AMD EPYC), summing to 84 s.", "Together these used 12 vCPU-minutes."]}}